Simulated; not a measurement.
{"formula": "ZnSe2", "space_group": "Pa-3", "property": "Raman spectrum", "method": {"name": "harmonic modes at Γ, from force constants, Born charges and Raman tensors by perturbation theory in r²SCAN, with Placzek's formula for a powder's areas at 532 nm and 300 K, off resonance", "program": "The DFT code, with our own scripts for the modes, their symmetries and their areas", "known_error": "In our tests on 40 insulators, half of 110 measured Raman lines were met within 1.4%, and nine in ten within 7%; the line of largest area was the one that is measured strongest in 8 of 10 crystals (whose spectra we took from memory), and no efficiency was set against a measured one."}, "notes": ["Strongest means of largest area. Widths aren't calculated, and a narrow line may stand taller.", "Only a few kinds of bond are examined in naming a mode's motion, so it may also stretch others.", "The remaining notes are on the crystal's structure and ground state.", "The gap in r²SCAN is typically 20 to 30% too narrow, by our tests."], "caution": "Some of these results are doubtful; see the notes after them.", "values": {"lines_allowed_by_symmetry": 5, "strongest_line_cm-1": 271, "strongest_line_percent_of_area": 54, "strongest_line_efficiency_1e-9_per_cm_per_sr": 12000, "total_efficiency_1e-9_per_cm_per_sr": 22000, "lines": [{"frequency_cm-1": 132, "symmetry": "Tg", "area_percent_of_strongest": 24, "kinetic_energy_and_motion": "Se 100%; turns Se₂ groups"}, {"frequency_cm-1": 153, "symmetry": "Eg", "area_percent_of_strongest": 11, "kinetic_energy_and_motion": "Se 100%; turns Se₂ groups"}, {"frequency_cm-1": 155, "symmetry": "Tg", "area_percent_of_strongest": 14, "kinetic_energy_and_motion": "Se 100%; turns Se₂ groups"}, {"frequency_cm-1": 271, "symmetry": "Ag", "area_percent_of_strongest": 100, "kinetic_energy_and_motion": "Se 100%; stretches Se–Se"}, {"frequency_cm-1": 274, "symmetry": "Tg", "area_percent_of_strongest": 34, "kinetic_energy_and_motion": "Se 100%; stretches Se–Se"}], "optical_modes_by_where_symmetry_allows_them": {"Raman": "Ag + Eg + 3Tg", "infrared": "5Tu", "neither Raman nor infrared": "2Au + 2Eu"}, "mean_electronic_permittivity": 10.22}, "structure": {"cell": {"a": 6.307}, "sites": [["Zn", "4a", 0, 0, 0], ["Se", "8c", 0.3917, 0.3917, 0.3917]], "relaxed_in": "r²SCAN", "starting_structure": "a calculated one from the Materials Project"}, "ground_state": {"method": "r²SCAN", "program": "dft", "energy_above_hull_meV_per_atom": 135, "magnetic_order": "none"}, "notes_on_the_results": {"notes": ["In the vibration at 271 cm⁻¹, with the largest move of an atom taken as 0.1 Å, the first-order changes of length include +0.20 Å for Se–Se (2.37 Å long) and −0.02 Å for Zn–Se (2.65 Å long).", "With a least direct gap of only 1.35 eV in r²SCAN, the Raman strengths are rough, and in our test a gap of 1.2 eV gave ZnO the wrong strongest line. They grow fast as a gap narrows, so any error in the gap shows in them, and a laser of 2.33 eV that is near the real gap, or above it, gives other strengths, by resonance.", "A separate calculation of its harmonic spectrum, by frozen waves, found no imaginary mode at its own wavevectors."]}, "run_times": {"this_property": ["r²SCAN DFPT Γ-point phonons, permittivity and Born charges with their ground state (12 atoms, 5×5×5 k-mesh, further k-points of its own for the field's response): 98 s on 4 vCPUs (AMD EPYC 9R45).", "r²SCAN DFPT Raman tensors and χ⁽²⁾ with their ground state (12 atoms, 4×4×4 k-mesh, 6×6×6 k-mesh for the density and further k-points of its own for the field's response): 1.8 min on 16 vCPUs (AMD EPYC).", "Together these used 35 vCPU-minutes."]}}